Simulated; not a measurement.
{"formula": "ScHBr2", "space_group": "P6_3/mmc", "property": "effective masses", "method": {"name": "r²SCAN+rVV10 without spin–orbit coupling or phonons, as the bare bands' conductivity masses, averaged over each edge's carriers at 300 K", "program": "The DFT code and BoltzTraP2 26.3.1", "known_error": "In our tests against HSE06 with spin–orbit coupling, r²SCAN's mean masses were 8% off for the electrons of 12 semiconductors and 13% off for the holes of nine, which were mostly too light."}, "notes": ["A carrier's mass is the harmonic mean over directions.", "The distance to the next band is the least at one k-point, among the states within 0.1 eV of the edge.", "Coordinates of k are in the reciprocal axes of the conventional cell.", "The remaining notes are on the crystal's structure and ground state.", "The gap of a halide in r²SCAN+rVV10 is typically 25 to 35% too narrow, by our tests."], "structure": {"cell": {"a": 3.586, "c": 13.838}, "sites": [["Sc", "2b", 0, 0, 0.25], ["H", "2c", "1/3", "2/3", 0.25], ["Br", "4f", "1/3", "2/3", 0.6173]], "relaxed_in": "r²SCAN+rVV10", "starting_structure": "a calculated one from the Open Quantum Materials Database"}, "values": {"electron_mass_mₑ": 1.7, "electron_masses_by_direction_mₑ": {"in the ab plane": 2.5, "along c": 1.1}, "electron_density_of_states_mass_mₑ": 6.5, "effective_density_of_conduction_states_at_300_K_per_cm3": 4.1e+20, "conduction_bottom_at": "near k = (0.13, 0.1, 0)", "distance_to_the_next_conduction_band_eV": 0.1, "hole_mass_mₑ": 1.1, "hole_masses_by_direction_mₑ": {"in the ab plane": 1.6, "along c": 0.69}, "hole_density_of_states_mass_mₑ": 1.5, "effective_density_of_valence_states_at_300_K_per_cm3": 4.8e+19, "valence_top_at": "Γ", "distance_to_the_next_valence_band_eV": 0.42}, "ground_state": {"method": "r²SCAN+rVV10", "program": "dft", "energy_above_hull_meV_per_atom": 0, "magnetic_order": "none"}, "run_times": {"this_property": ["r²SCAN+rVV10 single point with band energies, 2 runs (8 atoms, 98 k-points): 5 s (bands at 2 k-points) and 8 s (bands at 38 k-points) on 4 vCPUs (Intel Xeon).", "r²SCAN+rVV10 single point with band energies, 5 runs (8 atoms, 98 k-points): from 5 s (bands at 141 k-points) to 8 s (bands at 320 k-points) on 16 vCPUs (Intel Xeon), summing to 35 s.", "BoltzTraP2, band interpolation and Boltzmann transport (8 atoms, 8 bands, 636 irreducible k-points): 40 s on 4 vCPUs (AMD EPYC).", "Together these used 13 vCPU-minutes."]}}